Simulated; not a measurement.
{"formula": "CuAg5", "space_group": "Cm", "property": "orbital make-up of the electronic states", "method": {"name": "r²SCAN, with Löwdin's projections of the states", "program": "our DFT code", "known_error": "In our tests on 61 crystals, our DFT code and VASP agreed within 0.05 eV on a centre and 1 point on a share nine times in ten, but another choice of orbitals often changes a share by 10 to 60% of itself, and typically moves a centre by 0.1 eV, or by 0.3 for an early metal's d and 0.7 for a metal's p."}, "notes": ["Our DFT code projects the states on free atoms' orbitals, made orthogonal by Löwdin's method, and our own script averages over energy, so counts and shares are approximate.", "A shell's centre is the mean energy of the middle 80% of its filled states, over all its element's atoms, and its marks are the means around their 10% and 90% points. Its count includes its share of the bonds, so a formally empty shell has one too.", "Energies are from the Fermi level, and states are counted down to −12 eV. A shell may have gaps between its marks, so its centre is a mean and needn't be a level. Weight in a distant band can pull a mark far out, and the centre too.", "Densities of states are of both spins, and are converged to about 5%, except beside narrow peaks and in dips. Those at the Fermi level are averaged over about 0.1 eV, so beside a steep edge they take in its tail."], "caution": "Some of these results are doubtful; see the notes after them.", "structure": {"cell": {"a": 10.554, "b": 2.875, "c": 6.765, "beta": 106.24}, "sites": [["Cu", "2a", 0, 0, 0], ["Ag", "2a", 0.0496, 0, 0.6024], ["Ag", "2a", 0.3379, 0, 0.6833], ["Ag", "2a", 0.3903, 0, 0.2555], ["Ag", "2a", 0.6677, 0, 0.3289], ["Ag", "2a", 0.7087, 0, 0.9384]], "relaxed_in": "r²SCAN", "starting_structure": "a calculated one from the Alexandria database"}, "values": {"filled_shells": {"Cu 3d": {"electrons_per_atom": 9.8, "centre_eV": -2.39, "lower_mark_eV": -3.8, "upper_mark_eV": -1.9}, "Ag 4d": {"electrons_per_atom": 9.9, "centre_eV": -4.84, "lower_mark_eV": -6.2, "upper_mark_eV": -3.4}}, "states_at_the_fermi_level_per_eV_per_atom": 0.26, "mean_states_per_eV_per_atom_in_ranges_from_the_fermi_level": {"−1.5 to 0 eV": 0.26, "−0.3 to 0 eV": 0.26, "0 to 0.3 eV": 0.28, "0 to 1.5 eV": 0.26}, "shares_at_the_fermi_level_percent": {"Ag 4d": 12, "Cu 3d": 5, "the rest": 83}, "states_at_the_fermi_level_per_eV_per_atom_of_its_element": {"Cu 3d": 0.078, "Ag 4d": 0.037}}, "ground_state": {"method": "r²SCAN", "program": "our DFT code", "energy_above_hull_meV_per_atom": 66, "magnetic_order": "none"}, "notes_on_the_results": {"notes": ["Within 1.5 eV of the Fermi level the density of states, per eV and atom and averaged over about 0.1 eV, is highest (0.28) at +0.25 eV. Within 1.5 eV of the Fermi level it is lowest (0.24) at +1.40 eV.", "The rest of the states lies in shells that aren't named, such as most elements' outer s, or in no orbital, as between the atoms. At the Fermi level it is so large that the named shells are a poor description. Most metals' empty p shells aren't projected on, so their neighbours' counts and shares take in part of that weight.", "The remaining notes are on the crystal's structure and ground state.", "Another structure of this formula, one from OQMD in space group P4/mmm, lies 22 meV per atom below the crystal."]}, "run_times": {"this_property": ["Our DFT code, r²SCAN single point with density of states (6 atoms, 1,014 k-points, 5,760-point k-mesh for the density of states): 1.7 min on 16 vCPUs (Intel Xeon)."]}}